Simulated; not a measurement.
{"formula": "Pt6BBi2", "space_group": "C2/m", "property": "optical response and colour of a metal", "method": {"name": "r²SCAN", "program": "dft", "known_error": "In our tests on 21 metals, its reflectance near 633 nm missed the measured one by 4 percentage points in the median, but by 19 to 28 in copper, TiN and AuAl₂, and in an earlier test by 38 in VN."}, "notes": ["The spectrum is that of independent particles, without local fields or spin–orbit coupling. The free electrons' damping isn't calculated, but taken as 0.1 eV. The transitions between bands are smeared by 0.1 eV, and their lifetimes, which would smooth peaks and dips, are left out.", "A reflectance is a flat surface's at normal incidence, and the colour is that of its mirror reflection in daylight. They and ε are means over polarisations. The film is free-standing and has that mean ε, and the sunlight is AM1.5G. The sphere is far smaller than the wavelength, and a value for a range is a mean over photon energy.", "The lowest plasmon is taken as the first energy at which ε₁ rises through zero with an ε₂ under 2, or under 5 if that zero is sharp. The strongest peak of energy loss can lie far higher. Over 8 eV ε₁ often grazes zero, so the plasmon can be many eV wide, and another zero could have counted. Its energy hasn't been tested against measurement."], "values": {"unscreened_plasma_energy_of_free_electrons_eV": 3.45, "least_unscreened_plasma_energy_over_polarisations_eV": 3.33, "polarisation_of_plasmon_and_onset": "none, as they are those of the mean ε", "lowest_plasmon_eV": 13.28, "interband_onset_eV": null, "reflectance_percent": {"450 nm": 60, "550 nm": 61, "633 nm": 59, "650 nm": 59}, "permittivity_at_633_nm": {"ε1": 3.6, "ε2": 30}, "interband_ε2": {"0.5 eV": 81, "0.75 eV": 50, "1 eV": 38, "1.25 eV": 35, "1.5 eV": 37, "2 eV": 30, "3 eV": 18, "5 eV": 9.5}, "colour_CIELAB": {"L*": 82, "a*": -1, "b*": 0, "C*": 1}, "sunlight_absorbed_by_an_opaque_piece_percent": 39, "daylight_through_a_10_nm_film_percent": 14, "width_of_hyperbolic_range_eV": 0.0, "absorption_of_a_small_sphere_in_water_um2_per_um3": {"400 to 700 nm": 11, "700 to 1350 nm": 3.8}, "mean_interband_ε2_from_800_to_2500_nm": 44}, "structure": {"cell": {"a": 9.786, "b": 5.646, "c": 5.817, "beta": 107.36}, "sites": [["Pt", "4i", 0.1146, 0, 0.7198], ["Pt", "8j", 0.1327, 0.2473, 0.2779], ["B", "2a", 0, 0, 0], ["Bi", "4i", 0.3646, 0, 0.169]], "relaxed_in": "r²SCAN", "starting_structure": "a calculated one from the Alexandria database"}, "ground_state": {"method": "r²SCAN", "program": "dft", "energy_above_hull_meV_per_atom": 130, "magnetic_order": "none"}, "notes_on_the_results": {"notes": ["The free electrons' plasma energy is 3.45 eV (3.7 at 40° from a, 3.3 at 23° from c and 3.3 along b). The mean ε₁ first rises through zero at 0.92 eV, but with an ε₂ of 42 that is too damped to count as a plasmon. The lowest zero that is sharp, or has little loss, is the plasmon at 13.28 eV.", "The mean ε₂ of the transitions between bands is already over 1 at 0.3 eV, the lowest energy that is looked at, so no onset is given. A clear window, in which it stays under 1 just above the plasmon, is looked for only where the plasmon lies under 5 eV.", "At 633 nm, by axis, ε is −1.6 + 29i at 42° from c, 0.94 + 30i at 25° from a and 12 + 31i along b. Depending on the polarisation, the reflectance runs from 57 to 61%, a contrast of 4 points.", "The absorption of a small sphere of it in water has no strong, clear peak between 0.5 and 5 eV, but rises to 54 μm² per μm³ by 5 eV. The sphere's plasmon needs ε₁ near −3.5 and a small ε₂.", "From 1.44 eV to 2.43 eV, ε₁ is negative for one polarisation and positive for another, and that is the widest of several such stretches. But to count as hyperbolic it has to be larger in size than ε₂ in both, and no such range is 0.05 eV wide. Within that stretch it comes nearest at 1.68 eV, where ε is −8.3 + 33i at 44° from a and 13 + 28i along b."]}, "run_times": {"this_property": ["r²SCAN single point with independent-particle optics (9 atoms, 432 k-points, 149 bands, k·p interpolation between the k-points): 2.0 min on 4 vCPUs (AMD EPYC)."]}}